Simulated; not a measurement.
{"formula": "VMoAu", "space_group": "C2/m", "property": "orbital make-up of the electronic states", "method": {"name": "r²SCAN, with Löwdin's projections of the states", "program": "our DFT code", "known_error": "In our tests on 61 crystals, our DFT code and VASP agreed within 0.05 eV on a centre and 1 point on a share nine times in ten, but another choice of orbitals often changes a share by 10 to 60% of itself, and typically moves a centre by 0.1 eV, or by 0.3 for an early metal's d and 0.7 for a metal's p."}, "notes": ["Our DFT code projects the states on free atoms' orbitals, made orthogonal by Löwdin's method, and our own script averages over energy, so counts and shares are approximate.", "A shell's centre is the mean energy of the middle 80% of its filled states, over all its element's atoms, and its marks are the means around their 10% and 90% points. Its count includes its share of the bonds, so a formally empty shell has one too.", "Energies are from the Fermi level, and states are counted down to −12 eV, or −17 for V 3d and Mo 4d. A shell may have gaps between its marks, so its centre is a mean and needn't be a level. Weight in a distant band can pull a mark far out, and the centre too.", "Densities of states are of both spins, and are converged to about 5%, except beside narrow peaks and in dips. Those at the Fermi level are averaged over about 0.1 eV, so beside a steep edge they take in its tail.", "The rest of the states lies in shells that aren't named, such as most elements' outer s, or in no orbital, as between the atoms. Most metals' empty p shells aren't projected on, so their neighbours' counts and shares take in part of that weight.", "These states are calculated without spin–orbit coupling, which would split Au 5d.", "The remaining notes are on the crystal's structure and ground state.", "A non-collinear magnetic order, of which none was calculated, may be lower."], "caution": "The crystal's structure or ground state is in some doubt; see the notes after the results.", "structure": {"cell": {"a": 4.449, "b": 3.187, "c": 13.39, "beta": 94.81}, "sites": [["V", "4i", 0.189, 0, 0.2592], ["Mo", "4i", 0.2711, 0, 0.5829], ["Au", "4i", 0.2845, 0, 0.906]], "relaxed_in": "r²SCAN", "starting_structure": "a calculated one from the Alexandria database"}, "values": {"filled_shells": {"V 3d": {"electrons_per_atom": 3.9, "centre_eV": -1.51, "lower_mark_eV": -4.0, "upper_mark_eV": -0.4}, "Mo 4d": {"electrons_per_atom": 5.2, "centre_eV": -2.55, "lower_mark_eV": -4.2, "upper_mark_eV": -0.8}, "Au 5d": {"electrons_per_atom": 9.7, "centre_eV": -4.95, "lower_mark_eV": -6.8, "upper_mark_eV": -2.9}}, "states_at_the_fermi_level_per_eV_per_atom": 0.53, "mean_states_per_eV_per_atom_in_ranges_from_the_fermi_level": {"−1.5 to 0 eV": 0.97, "−0.3 to 0 eV": 0.67, "0 to 0.3 eV": 0.45, "0 to 1.5 eV": 0.67}, "shares_at_the_fermi_level_percent": {"V 3d": 48, "Mo 4d": 23, "Au 5d": 7, "the rest": 21}, "states_at_the_fermi_level_per_eV_per_atom_of_its_element": {"V 3d": 0.76, "Mo 4d": 0.36, "Au 5d": 0.12}}, "ground_state": {"method": "r²SCAN", "program": "our DFT code", "energy_above_hull_meV_per_atom": 109, "magnetic_order": "antiferromagnetic"}, "notes_on_the_results": {"notes": ["Within 1.5 eV of the Fermi level the density of states, per eV and atom and averaged over about 0.1 eV, is highest (1.18) at −0.65 eV. Within 1.5 eV of the Fermi level it is lowest (0.43) at +0.15 eV.", "The remaining notes are on the crystal's structure and ground state.", "Only some starts reach its moments, and DFT often gives such a metal moments that the real one lacks, so this one's may not be real."]}, "run_times": {"this_property": ["Our DFT code, r²SCAN single point with density of states (12 atoms, 264 k-points, 1,575-point k-mesh for the density of states, spin-polarised): 65 s on 16 vCPUs (AMD EPYC)."]}}